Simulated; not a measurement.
{"formula": "Rb2(OH)Br", "space_group": "P2_1/m", "property": "point defect", "of": {"defect": "Br vacancy"}, "method": {"name": "DD-RSH-CAM supercell at one k-point, with the atoms held where r²SCAN+rVV10 left them after a search in PBEsol, and corrected for its size", "program": "VASP 6.6.1, with our DFT code for the band gap and the permittivities, and pydefect 0.10.1 for the correction", "known_error": "Seven anion vacancies' levels were 0.2 eV from measured ones on average."}, "notes": ["Charges from +1 to −1 were calculated, in a supercell of 50 atoms whose images lie 10.3 Å apart. There, at one mean-value k-point, away from Γ, VASP relaxed six defect structures with PBEsol, and then, with r²SCAN+rVV10, the best at each charge that the defect held. A relaxation stops, often at its first step in the second functional, once it is predicted to gain under 4 meV more in the first or 8 meV in the second, and that gain is counted. One that runs out of steps may have up to 50 meV left. The size correction (after Kumagai and Oba) uses a static permittivity of 4.9 to 6.2 by axis.", "In our tests on nine oxides of Zn, Cd or main-group metals, DD-RSH-CAM's gap was always wider than the measured one, by 0.7 eV on average. So this gap may be too wide, and levels may lie nearer one edge or both than is given.", "The remaining notes are on the crystal's structure and ground state.", "The gap in r²SCAN+rVV10 is typically 20 to 30% too narrow, by our tests."], "structure": {"cell": {"a": 6.848, "b": 4.43, "c": 8.845, "beta": 108.38}, "sites": [["Rb", "2e", 0.207, 0.25, 0.3831], ["Rb", "2e", 0.2175, 0.25, 0.9643], ["O", "2e", 0.808, 0.25, 0.8291], ["H", "2e", 0.6595, 0.25, 0.7886], ["Br", "2e", 0.6764, 0.25, 0.3016]], "relaxed_in": "r²SCAN+rVV10", "starting_structure": "a calculated one from the Materials Project"}, "values": {"host_band_gap_eV": 7.65, "stable_charges": [1, 0, -1], "transition_levels": [{"charges": "+1/0", "above_valence_band_eV": 5.87, "below_conduction_band_eV": 1.78}, {"charges": "0/-1", "above_valence_band_eV": 7.22, "below_conduction_band_eV": 0.43}]}, "ground_state": {"method": "r²SCAN+rVV10", "program": "our DFT code", "energy_above_hull_meV_per_atom": 9, "magnetic_order": "none"}, "notes_on_the_results": {"notes": ["VASP then ran DD-RSH-CAM on three of the defect's structures and on the perfect cell, with the atoms held. Those are the states that were stable in r²SCAN or might become so, and the hybrid hasn't tested any other charge. The valence-band top is the perfect cell's highest level, moved by r²SCAN's step from its k-point to the true top, and the gap of 7.6 eV is DD-RSH-CAM's by our DFT code. DD-RSH-CAM's share of exact exchange falls from 100% at short range to 41% at long range, which is the inverse of the crystal's electronic permittivity, and is half way between at 0.4 Å.", "As the Fermi level rises through the gap, the defect's charge goes from +1 to 0, then −1. (+1/0) lies 5.87 eV above the valence-band top and 1.78 eV below the conduction-band bottom. (0/−1) lies 7.22 eV above the valence-band top and 0.43 eV below the conduction-band bottom.", "Counting from the valence-band top, the study from r²SCAN+rVV10's energies, in HSE06's gap of 5.0 eV, has (+1/0) at 3.75 eV. That puts (+1/0) 1.30 eV below HSE06's conduction-band bottom.", "At a charge of +1, its 2 nearest H (at first 3.11 Å away) move about 0.1 Å outwards, and its 7 nearest Rb (at first 3.45 to 3.59 Å away) move by up to 0.2 Å outwards. At a charge of 0, with one unpaired electron and 78% of the atoms' spin on seven Rb, its 2 nearest H (at first 3.11 Å away) move about 0.05 Å outwards, and its 7 nearest Rb (at first 3.45 to 3.59 Å away) move by under 0.05 Å on average. At a charge of −1, its 2 nearest H (at first 3.11 Å away) move about 0.05 Å inwards, and its 7 nearest Rb (at first 3.45 to 3.59 Å away) move about 0.05 Å inwards."]}, "run_times": {"this_property": ["Our DFT code, r²SCAN DFPT permittivity and Born charges with their ground state (10 atoms, 36 k-points, further k-points of its own for the field's response): 10 s on 16 vCPUs (AMD EPYC).", "Our DFT code, RPA@r²SCAN dielectric matrix at one q-point with its ground state (10 atoms, 2 k-points, 1,062 empty bands, 150 eV screening cutoff): 29 s on 16 vCPUs (Intel Xeon).", "Our DFT code, DD-RSH-CAM single point (10 atoms, 30 k-points): 51 s on 16 vCPUs (Intel Xeon).", "Our DFT code, DD-RSH-CAM's screened stand-in single point with band energies (10 atoms, 30 k-points, bands at 3 k-points): 44 s on 16 vCPUs (Intel Xeon).", "Our DFT code, r²SCAN single point, 2 runs (10 atoms): 7 s (36 k-points) and 13 s (144 k-points) on 4 vCPUs (AMD EPYC).", "Our DFT code, r²SCAN single point with band energies (10 atoms, 36 k-points, bands at 96 k-points): 9 s on 16 vCPUs (AMD EPYC).", "Our DFT code, r²SCAN single point with band energies (10 atoms, 36 k-points, bands at 37 k-points): 7 s on 4 vCPUs (AMD EPYC).", "Our DFT code, HSE06 single point with band energies (10 atoms, 30 k-points, bands at 3 k-points): 73 s on 16 vCPUs (Intel Xeon).", "Our DFT code, r²SCAN single point with band energies (10 atoms, 80 k-points, bands at 4 k-points): 9 s on 4 vCPUs (Intel Xeon).", "Our DFT code, r²SCAN DFPT Γ-point phonons, permittivity and Born charges with their ground state (10 atoms, 36 k-points, further k-points of its own for the field's response): 23 s on 16 vCPUs (Intel Xeon).", "pydefect, finite-size charge corrections, 7 runs: 2 to 3 s each on 4 vCPUs (AMD EPYC), summing to 20 s.", "Its runs, timed or not, include those on the perfect crystal, and the semilocal search for the defect's structures."]}}